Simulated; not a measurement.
{"formula": "Cs6AuH3F2", "space_group": "C2/m", "property": "Mössbauer parameters", "of": {"nucleus": "197Au"}, "method": {"name": "r²SCAN+rVV10", "program": "dft", "known_error": "Those of linear gold(I) were 11 to 38% too small, and those of square-planar gold(III) up to 1.9 mm/s off, most of all where the measured one is near zero."}, "notes": ["Spin–orbit coupling is left out, which can move the gradients at and beside Au. In our tests it moved some heavy elements' by next to nothing, and Bi's in Bi₂Se₃ by over half.", "The line was fitted to shifts from −1.47 to +2.45 mm/s, so one outside that range may be further off.", "The remaining notes are on the crystal's structure and ground state.", "In our tests on compounds of Rh, Ir, Pd, Pt or Au with oxygen or a halogen, the gap in r²SCAN+rVV10 was typically 30 to 50% narrower than HSE06's, which may itself be too wide."], "values": {"sites": {"Au": {"isomer_shift_mm_per_s": null, "quadrupole_splitting_mm_per_s": 0.27, "Vzz_1e21_V_per_m2": 2.39, "asymmetry": 0.55, "Vzz_axis": "at 47° to its shortest bond (to Cs)"}}}, "structure": {"cell": {"a": 19.455, "b": 4.409, "c": 9.063, "beta": 103.06}, "sites": [["Cs", "4i", 0.1699, 0, 0.573], ["Cs", "4i", 0.1777, 0, 0.1077], ["Cs", "4i", 0.5088, 0, 0.2873], ["Au", "2a", 0, 0, 0], ["H", "2c", 0, 0, 0.5], ["H", "4i", 0.3374, 0, 0.173], ["F", "4i", 0.3276, 0, 0.6556]], "relaxed_in": "r²SCAN+rVV10", "starting_structure": "a calculated one from the Alexandria database"}, "ground_state": {"method": "r²SCAN+rVV10", "program": "dft", "energy_above_hull_meV_per_atom": 54, "magnetic_order": "none"}, "notes_on_the_results": {"notes": ["The parameters are for atoms at rest. Velocities are for the γ ray of 77.3 keV. The splitting has the sign of eQVzz, for the ground level's tabulated quadrupole moment Q of +547 mb (Stone, IAEA, INDC(NDS)-0833, 2021).", "At Au the isomer shift comes out as +9.88 mm/s.", "By Löwdin's projections in the DFT code, Au's d orbitals hold 9.78 electrons, and dxy + dx²−y² − (dxz + dyz)/2 − dz² is +0.01, with z along the axis of Vzz. These counts move charge from anions to cations, so they compare only between sites with like neighbours, and to about 0.03 electron. A positive imbalance makes Vzz more positive, but uneven p orbitals, which aren't counted, often outweigh it.", "The isomer shift is against a source in Pt, from the density at the nucleus by a straight line that is fitted to the measured shifts of 12 sites. It misses those by nearly a fifth of their range, so the shift isn't given as a value."]}, "run_times": {"this_property": ["r²SCAN+rVV10 single point with electric field gradients (12 atoms, 108 k-points): 51 s on 4 vCPUs (Intel Xeon).", "r²SCAN+rVV10 single point (12 atoms, 108 k-points): 16 s on 16 vCPUs (Intel Xeon).", "Together these used 7.7 vCPU-minutes."]}}